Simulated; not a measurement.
{"formula": "Zn2TeS", "space_group": "Cm", "property": "point defect", "of": {"defect": "Te on Zn's site", "site": ["Zn", "2a", 0.2278, 0, 0.748]}, "method": {"name": "DD-RSH-CAM supercell at one k-point, with the atoms held where r²SCAN left them after a search in PBEsol, and corrected for its size", "program": "VASP 6.6.1, with our DFT code for the band gap and the permittivities, and pydefect 0.10.1 for the correction"}, "notes": ["Only the nearest neighbours are listed, so longer bonds may be left out.", "The remaining notes are on the crystal's structure and ground state.", "The gap in r²SCAN is typically 20 to 30% too narrow, by our tests."], "values": {"host_band_gap_eV": 2.54, "stable_charges": [2, 1, 0, -1, -2], "transition_levels": [{"charges": "+2/+1", "above_valence_band_eV": 0.31, "below_conduction_band_eV": 2.23}, {"charges": "+1/0", "above_valence_band_eV": 0.95, "below_conduction_band_eV": 1.59}, {"charges": "0/-1", "above_valence_band_eV": 1.63, "below_conduction_band_eV": 0.91}, {"charges": "-1/-2", "above_valence_band_eV": 1.91, "below_conduction_band_eV": 0.63}]}, "structure": {"cell": {"a": 13.464, "b": 4.078, "c": 7.037, "beta": 100.39}, "sites": [["Zn", "2a", 0, 0, 0], ["Zn", "2a", 0.2278, 0, 0.748], ["Zn", "2a", 0.4718, 0, 0.4433], ["Zn", "2a", 0.7437, 0, 0.2031], ["Te", "2a", 0.4256, 0, 0.7915], ["Te", "2a", 0.6692, 0, 0.5256], ["S", "2a", 0.1784, 0, 0.0482], ["S", "2a", 0.921, 0, 0.275]], "relaxed_in": "r²SCAN", "starting_structure": "a calculated one from the Alexandria database"}, "ground_state": {"method": "r²SCAN", "program": "our DFT code", "energy_above_hull_meV_per_atom": 50, "magnetic_order": "none"}, "notes_on_the_results": {"notes": ["Charges from +4 to −2 were calculated, in a supercell of 48 atoms whose images lie 10.7 Å apart. There, at one mean-value k-point, away from Γ, VASP relaxed 29 defect structures with PBEsol, and then, with r²SCAN, the best at each charge that the defect held. A relaxation stops, often at its first step in the second functional, once it is predicted to gain under 4 meV more in the first or 8 meV in the second, and that gain is counted. One that runs out of steps may have up to 50 meV left. The size correction (after Kumagai and Oba) uses a static permittivity of 9.8 to 10.2 by axis. Of three sites it is on the one that is lowest at a charge of +4, by 0.17 and 0.67 eV in PBEsol. Its other charges were started only there, and on another site its levels may differ. Of the four sites that Zn has, only three were calculated.", "VASP then ran DD-RSH-CAM on five of the defect's structures and on the perfect cell, with the atoms held. Those are the states that were stable in r²SCAN or might become so, and the hybrid hasn't tested any other charge. The valence-band top is the perfect cell's highest level, moved by r²SCAN's step from its k-point to the true top, and the gap of 2.5 eV is DD-RSH-CAM's by our DFT code. These values leave out spin–orbit coupling, which narrows the ground state's gap by 0.10 eV. DD-RSH-CAM's share of exact exchange falls from 100% at short range to 15% at long range, which is the inverse of the crystal's electronic permittivity, and is half way between at 0.4 Å.", "As the Fermi level rises through the gap, the defect's charge goes from +2 to +1, then 0, then −1, then −2. (+2/+1) lies 0.31 eV above the valence-band top and 2.23 eV below the conduction-band bottom. (+1/0) lies 0.95 eV above the valence-band top and 1.59 eV below the conduction-band bottom. (0/−1) lies 1.63 eV above the valence-band top and 0.91 eV below the conduction-band bottom. (−1/−2) lies 1.91 eV above the valence-band top and 0.63 eV below the conduction-band bottom.", "Counting from the valence-band top, the study from r²SCAN's energies, in HSE06's gap of 2.1 eV, has (+2/+1) at 0.07 eV; (+1/0) at 0.74 eV; (0/−1) at 1.21 eV; (−1/−2) at 1.68 eV. That puts (+2/+1) 2.03 eV, (+1/0) 1.36 eV, (0/−1) 0.89 eV and (−1/−2) 0.42 eV below HSE06's conduction-band bottom.", "At a charge of +2, it has 3 Te at 2.79 to 2.84 Å and 1 S at 2.83 Å, where Zn had 1 S at 2.33 Å and 3 Te at 2.61 Å. At a charge of +1, with one unpaired electron and 87% of the atoms' spin on two Te, it has 3 Te at 2.76 to 3.26 Å and 1 S at 2.80 Å, where Zn had 1 S at 2.33 Å and 3 Te at 2.61 Å, and lies 0.6 Å off the site. At a charge of 0, it has 2 Te at 2.75 Å and 1 S at 2.79 Å, where Zn had 1 S at 2.33 Å and 3 Te at 2.61 Å (of which 1 Te is now 3.60 Å away), and lies 0.9 Å off the site. At a charge of −1, with one unpaired electron and 77% of the atoms' spin on two Te, it has 1 S at 2.45 Å, 1 Zn at 2.64 Å and 2 Te at 3.11 to 3.27 Å, where Zn had 1 S at 2.33 Å and 3 Te at 2.61 Å (of which 1 Te is now 3.57 Å away), and lies 1.3 Å off the site, and one S atom has moved 1.1 Å away from the defect's site. At a charge of −2, it has 1 S at 2.45 Å, 1 Zn at 2.57 Å and 1 Te at 3.12 Å, where Zn had 1 S at 2.33 Å and 3 Te at 2.61 Å (of which 2 Te are now 3.54 Å away), and lies 1.5 Å off the site, and one S atom has moved 1.3 Å away from the defect's site."], "on_the_method": {"known_error": "This sort of defect wasn't checked systematically, but donors' levels deeper than 0.1 eV were 0.4 eV from measured ones on average, and anion vacancies' 0.2 eV."}}, "run_times": {"this_property": ["Our DFT code, r²SCAN DFPT permittivity and Born charges with their ground state (8 atoms, 80 k-points, 640-point k-mesh for the density and further k-points of its own for the field's response): 1.8 min on 16 vCPUs (AMD EPYC).", "Our DFT code, RPA@r²SCAN dielectric matrix at one q-point with its ground state (8 atoms, 4 k-points, 793 empty bands, 150 eV screening cutoff): 16 s on 16 vCPUs (AMD EPYC).", "Our DFT code, DD-RSH-CAM single point (8 atoms, 64 k-points): 97 s on 16 vCPUs (AMD EPYC).", "Our DFT code, DD-RSH-CAM's screened stand-in single point with band energies (8 atoms, 64 k-points, bands at 1 k-point): 1.7 min on 16 vCPUs (AMD EPYC).", "Our DFT code, r²SCAN single point (8 atoms, 60 k-points): 5 s on 4 vCPUs (Intel Xeon 6975P-C).", "Our DFT code, HSE06 single point with band energies (8 atoms, 64 k-points, bands at 1 k-point): 79 s on 16 vCPUs (AMD EPYC).", "Our DFT code, r²SCAN single point with band energies (8 atoms, 96 k-points, bands at 4 k-points): 18 s on 4 vCPUs (Intel Xeon Platinum 8488C).", "Our DFT code, r²SCAN DFPT Γ-point phonons, permittivity and Born charges with their ground state (8 atoms, 80 k-points, 640-point k-mesh for the density and further k-points of its own for the field's response): 95 s on 16 vCPUs (AMD EPYC).", "pydefect, finite-size charge corrections, 34 runs: 2 to 4 s each on 4 vCPUs, summing to 82 s.", "Its runs, timed or not, include those on the perfect crystal, and the semilocal search for the defect's structures."]}}